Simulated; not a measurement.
{"formula": "K2CaThSe4", "space_group": "P2/m", "property": "lattice thermal conductivity", "of": {"temperature_K": 600}, "method": {"name": "the phonons' Boltzmann equation with three-phonon, four-phonon and isotope scattering, and wave-like tunnelling between branches, on forces from r²SCAN+rVV10", "program": "The DFT code, phono3py 4.13 and FourPhonon 1.3, with our own scripts for the force constants", "known_error": "In our test of r²SCAN near 300 K on 44 crystals that are bonded in three dimensions, it lay typically 13% above single crystals' measured values and 50% above polycrystals', and one in ten was off by a factor of 2."}, "notes": ["The crystal is taken as perfectly ordered, and any mixing of its elements on one kind of site, as in a solid solution, would usually lower the conductivity, and greatly if their masses differ widely.", "The conductivity is a mean over directions, for the perfect lattice as it is at 0 K, whether or not that survives to this temperature.", "The force constants were fitted to the forces in 178 randomly displaced supercells, with Born charges found by perturbation theory with r²SCAN.", "The strongest bonds set the cubic forces' share, which says little of a loosely held atom.", "The carriers' medians are weighted by the heat that each mode carries, and that of the free path needn't be the product of the other two. These medians follow whichever modes still carry the heat, so more scattering can raise them.", "The carriers' speed along a direction is only its part that way, and the figures that name no direction are of the mean.", "Branches are counted from the lowest at each wavevector.", "The phonons' mesh has 1,377 wavevectors, and a listed mode's share of the heat is that of all its equivalent wavevectors together. The modes nearest Γ also stand for the longer waves that the mesh misses, so their shares, and those of the lowest frequencies, depend on the mesh.", "Tunnelling between branches is in the conductivity, and is left out of the shares of the heat and of the medians.", "An element's sites are numbered in the order in which the structure lists them.", "Wavevectors q are in the reciprocal axes of the conventional cell.", "The vibrations are calculated without spin–orbit coupling, which can shift them with such heavy atoms.", "The remaining notes are on the crystal's structure and ground state.", "The gap in r²SCAN+rVV10 is typically 20 to 30% too narrow, by our tests."], "structure": {"cell": {"a": 7.404, "b": 4.333, "c": 7.939, "beta": 108.2}, "sites": [["K", "1a", 0, 0, 0], ["K", "1e", 0.5, 0.5, 0], ["Ca", "1f", 0, 0.5, 0.5], ["Th", "1g", 0.5, 0, 0.5], ["Se", "2m", 0.2453, 0, 0.7101], ["Se", "2n", 0.2681, 0.5, 0.2871]], "relaxed_in": "r²SCAN+rVV10", "starting_structure": "a calculated one from the Alexandria database"}, "values": {"conductivity_W_per_m_K": 1.3, "conductivity_by_axis_W_per_m_K": {"a": 1.2, "b": 1.9, "c": 0.91}, "principal_conductivities_W_per_m_K": [0.88, 1.2, 1.9], "isotopically_pure_conductivity_W_per_m_K": 1.3, "conductivity_in_100_nm_grains_W_per_m_K": 1.1, "conductivity_by_axis_within_one_100_nm_grain_W_per_m_K": {"a": 1.0, "b": 1.6, "c": 0.76}, "frequency_below_which_heat_is_carried_in_100_nm_grains_cm-1": {"50%": 56, "90%": 117}, "percent_of_heat_by_the_lowest_three_branches_in_100_nm_grains": 65, "lattice_thermal_diffusivity_mm2_per_s": 0.98, "isochoric_heat_capacity_MJ_per_m3_K": 1.36, "heat_carriers": {"median_free_path_nm": 9.3, "median_speed_km_per_s": 1.8, "median_lifetime_ps": 5.4, "percent_of_heat_capacity_that_carries_half_the_heat": 2.9}, "heat_carriers_along_the_best_direction": {"median_speed_km_per_s": 1.4, "median_lifetime_ps": 5.3, "percent_of_heat_capacity_that_carries_half_the_heat": 2.2}, "heat_carriers_along_the_worst_direction": {"median_speed_km_per_s": 1.1, "median_lifetime_ps": 5.4, "percent_of_heat_capacity_that_carries_half_the_heat": 1.1}, "frequency_below_which_heat_is_carried_cm-1": {"50%": 51, "90%": 111}, "percent_of_heat_by_frequency_cm-1": {"0 to 20": 17, "20 to 40": 20, "40 to 60": 23, "60 to 80": 19, "80 to 100": 7, "100 to 120": 6, "120 to 140": 3, "over 140": 4}, "percent_of_heat_by_branch": {"1": 24, "2": 20, "3": 26, "4": 8, "5": 5, "6": 2, "7 to 24": 15}, "modes_that_carry_the_most_heat": [{"branch": 1, "at": "q = (0, 1/17, 1/9)", "equivalent_wavevectors": 4, "frequency_cm-1": 14, "speed_km_per_s": 2.1, "lifetime_ps": 81, "percent_of_heat": 2.3}, {"branch": 3, "at": "q = (1/9, 0, 0)", "equivalent_wavevectors": 2, "frequency_cm-1": 19, "speed_km_per_s": 3.7, "lifetime_ps": 34, "percent_of_heat": 1.9}, {"branch": 3, "at": "q = (0, 1/17, 0)", "equivalent_wavevectors": 2, "frequency_cm-1": 19, "speed_km_per_s": 4.1, "lifetime_ps": 28, "percent_of_heat": 1.7}, {"branch": 2, "at": "q = (1/9, 0, −1/9)", "equivalent_wavevectors": 2, "frequency_cm-1": 12, "speed_km_per_s": 2.0, "lifetime_ps": 100, "percent_of_heat": 1.6}, {"branch": 3, "at": "q = (0, 0, 1/9)", "equivalent_wavevectors": 2, "frequency_cm-1": 17, "speed_km_per_s": 3.4, "lifetime_ps": 27, "percent_of_heat": 1.2}, {"branch": 1, "at": "q = (1/9, 0, −1/9)", "equivalent_wavevectors": 2, "frequency_cm-1": 12, "speed_km_per_s": 1.9, "lifetime_ps": 72, "percent_of_heat": 1.1}, {"branch": 1, "at": "q = (1/9, 1/17, 0)", "equivalent_wavevectors": 4, "frequency_cm-1": 13, "speed_km_per_s": 1.9, "lifetime_ps": 41, "percent_of_heat": 1.0}, {"branch": 3, "at": "q = (1/9, 1/17, −1/9)", "equivalent_wavevectors": 4, "frequency_cm-1": 28, "speed_km_per_s": 3.7, "lifetime_ps": 9.5, "percent_of_heat": 0.8}], "heat_capacity_weighted_anharmonic_linewidth_percent_of_frequency": 3.5, "that_linewidth_without_four_phonon_scattering_percent": 2.2, "cubic_forces_at_classical_thermal_displacements_percent_of_harmonic": 29, "four_phonon_percent_of_heat_carrying_phonons_scattering": 15, "tunnelling_percent_of_conductivity": 12}, "ground_state": {"method": "r²SCAN+rVV10", "program": "dft", "energy_above_hull_meV_per_atom": 8, "magnetic_order": "none"}, "notes_on_the_results": {"notes": ["The direction of the lowest principal value lies 1° from the normal to a and b.", "The conductivity would be 20% higher without four-phonon scattering, and unchanged in the relaxation-time approximation.", "Our own correction for the longest sound waves, which phono3py's mesh samples poorly, gives 7% of the conductivity.", "The grains' walls are taken to scatter every phonon. The conductivity in grains includes 0.16 W/(m K) of tunnelling, which was calculated again with the walls' scattering added to the modes' widths. The values by axis within one grain include tunnelling.", "Tunnelling isn't calculated again for the mean values without four-phonon scattering and with one isotope of each element, but is held at 0.16 W/(m K).", "By the fitted force constants, the lowest optical mode at Γ is 65 cm⁻¹, with 55% of its kinetic energy on Se (43% on Se1 and 13% on Se2), 20% on Th and 15% on K (12% on K2); and the lowest mode of the waves that double the cell, at q = (0, 0, 1/2), is 36 cm⁻¹, moving the atoms mostly along b, with 53% of its kinetic energy on Th and 42% on Se (25% on Se2 and 16% on Se1). Under 40 cm⁻¹ the fit can be off by tens of cm⁻¹, and can hide a weak instability. A mode can be low because its atoms are heavy, so these shares needn't show which atom is held most loosely.", "A separate calculation of its harmonic spectrum, by frozen waves, found no imaginary mode at its own wavevectors."]}, "run_times": {"this_property": ["Drawing of randomly displaced supercells: 2 s on 4 vCPUs (AMD EPYC).", "r²SCAN+rVV10 single point, 138 runs: from 5 s (32 atoms, 2×2×2 k-mesh) to 58 s (40 atoms, 12 k-points) on 16 vCPUs, summing to 39 min.", "r²SCAN+rVV10 single point, 44 runs: from 14 s to 39 s (both of those: 24 atoms, 2×2×2 k-mesh) on 4 vCPUs (Intel Xeon), summing to 18 min.", "r²SCAN DFPT permittivity and Born charges with their ground state (8 atoms, 60 k-points, further k-points of its own for the field's response): 26 s on 16 vCPUs (Intel Xeon).", "phono3py and FourPhonon, phonon Boltzmann transport with three-phonon scattering and randomly sampled four-phonon processes, after a fit of force constants to given forces (8 atoms, 1,377 three-phonon q-points): 5.6 min on 16 vCPUs (AMD EPYC).", "Together these used 13 vCPU-hours."]}}